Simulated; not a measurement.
{"formula": "VMo7", "space_group": "P4/mmm", "property": "Bader charges", "method": {"name": "r²SCAN, with Bader's analysis of the density", "program": "our DFT code", "known_error": "In our tests on over 100 crystals, our DFT code's and VASP's mean charges of an element differed by 0.01 e in the median, and by about 0.3 e at most, in perchlorates, where our DFT code's match a calculation with all the electrons."}, "notes": ["Sites are numbered by element in the order of the structure's list, and are given only where an element's atoms differ by 0.05 e or more.", "A Bader charge is not an oxidation state: in a salt it's usually smaller, and in an alloy it also counts how the atoms share the space.", "Our own script averages the atoms' charges, and gives any maximum of the density on a bond between two like atoms of a non-metal or metalloid to those atoms.", "Electrons between the atoms, as in an electride, count as an atom's unless the density has a maximum there."], "structure": {"cell": {"a": 4.426, "c": 6.262}, "sites": [["V", "1a", 0, 0, 0], ["Mo", "1b", 0, 0, 0.5], ["Mo", "1c", 0.5, 0.5, 0], ["Mo", "1d", 0.5, 0.5, 0.5], ["Mo", "4i", 0, 0.5, 0.2478]], "relaxed_in": "r²SCAN", "starting_structure": "a calculated one from the Open Quantum Materials Database"}, "values": {"mean_charges_e": {"V": 0.75, "Mo": -0.11}, "charges_of_unlike_sites_e": {"Mo1": -0.04, "Mo2": -0.11, "Mo3": -0.01, "Mo4": -0.15}, "mean_basin_volumes_Å3": {"V": 10.8, "Mo": 16.0}}, "ground_state": {"method": "r²SCAN", "program": "our DFT code", "energy_above_hull_meV_per_atom": 1, "magnetic_order": "none"}, "run_times": {"this_property": ["Our DFT code, r²SCAN single point with Bader charges (8 atoms, 720 k-points): 22 s on 4 vCPUs (AMD EPYC)."]}}